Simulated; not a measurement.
{"formula": "Yb2S3", "space_group": "R-3c", "property": "a calculation that gave no result", "of": {"calculation": "a calculation of field gradients", "settings": {"element": "S", "spin_orbit": false}}, "method": {"name": "a calculation of field gradients, for the crystal as relaxed in r²SCAN", "program": "dft"}, "notes": ["The remaining notes are on the crystal's structure and ground state.", "A real form can lie above another if it is made at high pressure or temperature. DFT can also misrank two forms, as r²SCAN puts rutile above anatase, and hcp Co above bcc.", "r²SCAN binds trivalent Yb too weakly, by about 0.6 eV for each Yb atom beyond its usual error, and divalent YbCl₂ by 0.4, in our tests against measurement. It also puts Yb's filled 4f levels too high, which narrows the gap of a compound of divalent Yb or closes it.", "r²SCAN can give a metal moments that are too large, or that the real one lacks, and can choose the wrong order."], "caution": "The crystal's structure or ground state is in some doubt; see the notes after the results.", "structure": {"cell": {"a": 6.807, "c": 18.219}, "sites": [["Yb", "12c", 0, 0, 0.151], ["S", "18e", 0.3028, 0, 0.25]], "relaxed_in": "r²SCAN", "starting_structure": "a measured one from the Crystallography Open Database"}, "ground_state": {"method": "r²SCAN", "program": "dft", "energy_above_hull_meV_per_atom": 96, "magnetic_order": "antiferromagnetic"}, "notes_on_the_results": {"notes": ["It was stopped before it finished.", "The remaining notes are on the crystal's structure and ground state.", "Another structure of this formula, one from the Materials Project in space group Pnma, lies 18 meV per atom below the crystal.", "A distortion to a lower symmetry strains the crystal by up to 1.1% and shifts atoms by up to 0.05 Å, which is averaged out in the structure that is given.", "With an open 4f shell on Yb, the crystal may really have a gap: in our tests r²SCAN left none in NaYbS₂, to which HSE06 gave 2.2 eV.", "Spin–orbit coupling takes the ground state's density of states at the Fermi level from 0.38 to 0.47 per eV per atom."]}, "run_times": {"this_calculation": ["r²SCAN single point with electric field gradients, with its SCF unconverged, 3 runs (20 atoms, spin-polarised): from 23 min (210 k-points) to 2.6 h (432 k-points) on 16 vCPUs (AMD EPYC), summing to 4.2 h.", "r²SCAN single point with electric field gradients (20 atoms, 210 k-points, spin-polarised): 35 min on 32 vCPUs (Intel Xeon).", "r²SCAN single point with electric field gradients, out of memory (20 atoms, 432 k-points, spin-polarised): 3 s on 32 vCPUs (AMD EPYC).", "Together these used 86 vCPU-hours."]}}